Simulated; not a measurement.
{"material": "GaN/In₀.₁₂₅Ga₀.₈₇₅N on GaN(10−10)", "family": "junctions of wurtzite nitrides and oxides", "design": {"substrate": "GaN", "face": "10-10", "first": "GaN", "second": "In0.125Ga0.875N"}, "junction": "GaN/In₀.₁₂₅Ga₀.₈₇₅N on GaN(10−10)", "substrate": "GaN", "face": "10-10", "method": "VASP 6.6.1. Each layer is strained to the substrate's lattice and relaxed in r²SCAN+rVV10. Its band edges are HSE06's, plus the shift that spin–orbit coupling gives the valence edge in r²SCAN. In the second layer, the runs without and with the coupling were repeated with a tighter solver, and the shift is from those. A superlattice of the two, relaxed in r²SCAN, lines them up. An alloy's conduction edge is the centre of its lowest unfolded valley.", "check_against_measurements": {"summary": "Against ten measured wurtzite junctions, all with GaN or ZnO as one side, changes in the barrier for holes were worse than predicting none. That comes from ScAlN on GaN, which missed a second-hand value (Jin et al., 2020, as quoted by Lonergan et al., 2026) by 0.79 eV. Our DFT code gives the same barrier within 0.01, and the cause is unchecked. Scandium was left out of these rules after that was seen. The other nine missed by 0.07 on average, where their measured barriers average only 0.11 and none is over 0.25, so they miss the bar too. Of four barriers for electrons, two came out at about half the measured value, and one at over twice it. Larger barriers are unchecked, and the gaps weren't scored.", "properties": {"barrier for electrons": {"bar": "missed, with only four measured junctions against the six needed, which were 0.18 eV off on barriers that average 0.33", "least_change_taken_as_resolved": "0.35 eV"}, "barrier for holes": {"bar": "missed, with an error in a change of 0.25 eV, or 0.09 without one junction with scandium, where predicting no change has 0.17 and the bar is half of that", "least_change_taken_as_resolved": "0.35 eV"}}, "failed": {"barrier for holes, counting one junction with scandium, which was then left out of the family": "an error in a change of 0.25 eV, against a bar of 0.09 and 0.17 for predicting no change"}}, "limits": "The atoms are at rest and the interfaces abrupt. Each layer is taken as coherent and uniform, whether or not it could be grown so. This method's gaps are mostly too small, by up to about 0.3 eV in cubic III–V compounds, 0.5 in cubic II–VI ones and 0.9 in ZnO, so it can close a narrow gap that is really open. An alloy's small cell can split its top valence bands without any strain, which lifts its valence edge. The small cell also mixes the valleys, so the conduction edge can lie 0.3 eV or more above the cell's lowest level, and is then uncertain by about 0.1. The check against measurements was made without the tighter solver, so it doesn't test that step.", "definition": "A barrier is the step in energy that a carrier meets in passing from the first layer into the second, as the mean of the superlattice's two interfaces. For electrons it is the second layer's conduction edge less the first's, and for holes the first layer's valence edge less the second's.", "barriers_eV": {"HSE06": {"electrons": -0.308, "holes": -0.133}, "HSE06 with spin–orbit coupling": {"electrons": -0.308, "holes": -0.13}}, "alignment_as_calculated": "of type I, with both carriers in the second layer, though its smaller barrier is near enough to zero for the method's error to change the type", "first_layer": {"material": "GaN", "cell": "four atoms", "unstrained_a_by_Vegards_law_A": 3.182, "mean_strain_in_plane_percent": 0.0, "strain_along_growth_axis_percent": -0.0, "mean_tensile_stress_in_plane_GPa": 0.0, "mean_bond_lengths_A": {"Ga–N": 1.947}, "band_gap_eV": {"HSE06": 3.224, "HSE06 with spin–orbit coupling": 3.222}, "HSE06_valleys_above_conduction_edge_eV": {"Γ": [-0.0], "U": [2.18, 2.18, 2.18], "K": [3.11], "M": [3.15, 3.15, 3.15]}, "r2SCAN_splitting_of_top_two_valence_bands_eV": 0.004, "structure_before_relaxing": {"cell_A": [[5.181, 0.0, 0.0], [0.0, 3.182, 0.0], [0.0, -1.591, 2.756]], "symbols": ["Ga", "N", "Ga", "N"], "positions_A": [[1.295, 0.0, 1.837], [3.238, 0.0, 1.837], [3.886, 1.591, 0.919], [0.648, 1.591, 0.919]]}, "structure_after_relaxing": {"cell_A": [[5.181, 0.0, 0.0], [0.0, 3.182, 0.0], [0.0, -1.591, 2.756]], "symbols": ["Ga", "N", "Ga", "N"], "positions_A": [[1.291, 0.0, 1.837], [3.243, 0.0, 1.837], [3.881, 1.591, 0.919], [0.652, 1.591, 0.919]]}}, "second_layer": {"material": "In0.125Ga0.875N", "cell": "one special quasirandom structure of 32 atoms", "unstrained_a_by_Vegards_law_A": 3.227, "mean_strain_in_plane_percent": -1.34, "strain_along_growth_axis_percent": 0.98, "mean_tensile_stress_in_plane_GPa": -5.3, "mean_bond_lengths_A": {"Ga–N": 1.946, "In–N": 2.091}, "band_gap_eV": {"HSE06": 2.783, "HSE06 with spin–orbit coupling": 2.784}, "HSE06_valleys_above_conduction_edge_eV": {"Γ": [0.0], "U": [2.37, 2.46, 2.37], "M": [3.15, 3.55, 3.15], "K": [3.44]}, "r2SCAN_splitting_of_top_two_valence_bands_by_strain_and_the_cells_low_symmetry_eV": 0.09, "structure_before_relaxing": {"cell_A": [[10.362, 0.0, 0.0], [0.0, 6.364, 0.0], [0.0, -3.182, 5.635]], "symbols": ["In", "N", "Ga", "N", "Ga", "N", "In", "N", "Ga", "N", "Ga", "N", "Ga", "N", "Ga", "N", "Ga", "N", "Ga", "N", "Ga", "N", "Ga", "N", "Ga", "N", "Ga", "N", "Ga", "N", "Ga", "N"], "positions_A": [[1.295, 0.0, 1.878], [3.238, 0.0, 1.878], [3.886, 1.591, 0.939], [0.648, 1.591, 0.939], [1.295, -1.591, 4.696], [3.238, -1.591, 4.696], [3.886, 0.0, 3.756], [0.648, 0.0, 3.756], [1.295, 3.182, 1.878], [3.238, 3.182, 1.878], [3.886, 4.773, 0.939], [0.648, 4.773, 0.939], [1.295, 1.591, 4.696], [3.238, 1.591, 4.696], [3.886, 3.182, 3.756], [0.648, 3.182, 3.756], [6.476, 0.0, 1.878], [8.419, 0.0, 1.878], [9.067, 1.591, 0.939], [5.829, 1.591, 0.939], [6.476, -1.591, 4.696], [8.419, -1.591, 4.696], [9.067, 0.0, 3.756], [5.829, 0.0, 3.756], [6.476, 3.182, 1.878], [8.419, 3.182, 1.878], [9.067, 4.773, 0.939], [5.829, 4.773, 0.939], [6.476, 1.591, 4.696], [8.419, 1.591, 4.696], [9.067, 3.182, 3.756], [5.829, 3.182, 3.756]]}, "structure_after_relaxing": {"cell_A": [[10.362, 0.0, 0.0], [0.0, 6.364, 0.0], [0.0, -3.182, 5.644]], "symbols": ["In", "N", "Ga", "N", "Ga", "N", "In", "N", "Ga", "N", "Ga", "N", "Ga", "N", "Ga", "N", "Ga", "N", "Ga", "N", "Ga", "N", "Ga", "N", "Ga", "N", "Ga", "N", "Ga", "N", "Ga", "N"], "positions_A": [[1.257, -0.0, 1.882], [3.356, -0.0, 1.784], [3.91, 1.598, 0.923], [0.583, 1.696, 0.879], [1.242, -1.6, 4.724], [3.18, -1.683, 4.78], [3.922, 0.0, 3.783], [0.6, 0.0, 3.869], [1.284, 3.182, 1.872], [3.254, 3.182, 1.893], [3.91, 4.765, 0.923], [0.583, 4.668, 0.879], [1.242, 1.6, 4.724], [3.18, 1.683, 4.78], [3.854, 3.182, 3.774], [0.648, 3.182, 3.734], [6.509, 0.0, 1.859], [8.462, 0.0, 1.884], [9.026, 1.614, 0.931], [5.864, 1.597, 0.916], [6.507, -1.613, 4.706], [8.437, -1.611, 4.714], [9.019, -0.0, 3.779], [6.028, -0.0, 3.747], [6.459, 3.182, 1.891], [8.397, 3.182, 1.906], [9.026, 4.75, 0.931], [5.864, 4.767, 0.916], [6.507, 1.613, 4.706], [8.437, 1.611, 4.714], [9.064, 3.182, 3.749], [5.817, 3.182, 3.752]]}}, "superlattice_before_relaxing": {"cell_A": [[10.362, 0.0, 0.0], [0.0, 6.364, 0.0], [0.0, 0.0, 22.31]], "symbols": ["Ga", "N", "Ga", "N", "Ga", "N", "Ga", "N", "Ga", "N", "Ga", "N", "Ga", "N", "Ga", "N", "Ga", "N", "Ga", "N", "Ga", "N", "Ga", "N", "Ga", "N", "Ga", "N", "Ga", "N", "Ga", "N", "Ga", "N", "Ga", "N", "Ga", "N", "Ga", "N", "Ga", "N", "Ga", "N", "Ga", "N", "Ga", "N", "Ga", "N", "Ga", "N", "Ga", "N", "Ga", "N", "Ga", "N", "Ga", "N", "Ga", "N", "Ga", "N", "In", "N", "Ga", "N", "Ga", "N", "In", "N", "Ga", "N", "Ga", "N", "Ga", "N", "Ga", "N", "Ga", "N", "Ga", "N", "Ga", "N", "Ga", "N", "Ga", "N", "Ga", "N", "Ga", "N", "Ga", "N", "In", "N", "Ga", "N", "Ga", "N", "In", "N", "Ga", "N", "Ga", "N", "Ga", "N", "Ga", "N", "Ga", "N", "Ga", "N", "Ga", "N", "Ga", "N", "Ga", "N", "Ga", "N", "Ga", "N", "Ga", "N"], "positions_A": [[1.291, 0.0, 1.837], [3.243, -0.0, 1.837], [3.881, 1.591, 0.919], [0.652, 1.591, 0.919], [1.291, 4.773, 4.593], [3.243, 4.773, 4.593], [3.881, 6.364, 3.674], [0.652, 0.0, 3.674], [1.291, 3.182, 7.348], [3.243, 3.182, 7.348], [3.881, 4.773, 6.43], [0.652, 4.773, 6.43], [1.291, 1.591, 10.104], [3.243, 1.591, 10.104], [3.881, 3.182, 9.185], [0.652, 3.182, 9.186], [1.291, 3.182, 1.837], [3.243, 3.182, 1.837], [3.881, 4.773, 0.919], [0.652, 4.773, 0.919], [1.291, 1.591, 4.593], [3.243, 1.591, 4.593], [3.881, 3.182, 3.674], [0.652, 3.182, 3.674], [1.291, 0.0, 7.348], [3.243, -0.0, 7.348], [3.881, 1.591, 6.43], [0.652, 1.591, 6.43], [1.291, 4.773, 10.104], [3.243, 4.773, 10.104], [3.881, 6.364, 9.185], [0.652, -0.0, 9.186], [6.472, 0.0, 1.837], [8.424, -0.0, 1.837], [9.062, 1.591, 0.919], [5.833, 1.591, 0.919], [6.472, 4.773, 4.593], [8.424, 4.773, 4.593], [9.062, 6.364, 3.674], [5.833, 0.0, 3.674], [6.472, 3.182, 7.348], [8.424, 3.182, 7.348], [9.062, 4.773, 6.43], [5.833, 4.773, 6.43], [6.472, 1.591, 10.104], [8.424, 1.591, 10.104], [9.062, 3.182, 9.185], [5.833, 3.182, 9.186], [6.472, 3.182, 1.837], [8.424, 3.182, 1.837], [9.062, 4.773, 0.919], [5.833, 4.773, 0.919], [6.472, 1.591, 4.593], [8.424, 1.591, 4.593], [9.062, 3.182, 3.674], [5.833, 3.182, 3.674], [6.472, 0.0, 7.348], [8.424, -0.0, 7.348], [9.062, 1.591, 6.43], [5.833, 1.591, 6.43], [6.472, 4.773, 10.104], [8.424, 4.773, 10.104], [9.062, 6.364, 9.185], [5.833, -0.0, 9.186], [1.257, 6.364, 12.905], [3.356, 6.364, 12.807], [3.91, 1.598, 11.946], [0.583, 1.696, 11.901], [1.242, 4.764, 15.746], [3.18, 4.681, 15.803], [3.922, 0.0, 14.805], [0.6, 0.0, 14.892], [1.284, 3.182, 12.895], [3.254, 3.182, 12.915], [3.91, 4.765, 11.946], [0.583, 4.668, 11.901], [1.242, 1.6, 15.746], [3.18, 1.683, 15.803], [3.854, 3.182, 14.796], [0.648, 3.182, 14.757], [6.509, 0.0, 12.882], [8.462, 0.0, 12.906], [9.026, 1.614, 11.954], [5.864, 1.597, 11.938], [6.507, 4.751, 15.728], [8.437, 4.753, 15.737], [9.019, 6.364, 14.802], [6.028, 6.364, 14.769], [6.459, 3.182, 12.913], [8.397, 3.182, 12.929], [9.026, 4.75, 11.954], [5.864, 4.767, 11.938], [6.507, 1.613, 15.728], [8.437, 1.611, 15.737], [9.064, 3.182, 14.771], [5.817, 3.182, 14.774], [1.257, 3.182, 18.549], [3.356, 3.182, 18.451], [3.91, 4.78, 17.59], [0.583, 4.878, 17.545], [1.242, 1.582, 21.39], [3.18, 1.499, 21.447], [3.922, 3.182, 20.449], [0.6, 3.182, 20.536], [1.284, -0.0, 18.539], [3.254, 6.364, 18.559], [3.91, 1.583, 17.59], [0.583, 1.486, 17.545], [1.242, 4.782, 21.39], [3.18, 4.865, 21.447], [3.854, 0.0, 20.44], [0.648, 0.0, 20.401], [6.509, 3.182, 18.526], [8.462, 3.182, 18.55], [9.026, 4.796, 17.598], [5.864, 4.779, 17.582], [6.507, 1.569, 21.372], [8.437, 1.571, 21.38], [9.019, 3.182, 20.446], [6.028, 3.182, 20.413], [6.459, 0.0, 18.557], [8.397, -0.0, 18.573], [9.026, 1.568, 17.598], [5.864, 1.585, 17.582], [6.507, 4.795, 21.372], [8.437, 4.793, 21.38], [9.064, 6.364, 20.415], [5.817, -0.0, 20.418]]}, "superlattice_after_relaxing": {"cell_A": [[10.362, 0.0, 0.0], [0.0, 6.364, 0.0], [0.0, 0.0, 22.31]], "symbols": ["Ga", "N", "Ga", "N", "Ga", "N", "Ga", "N", "Ga", "N", "Ga", "N", "Ga", "N", "Ga", "N", "Ga", "N", "Ga", "N", "Ga", "N", "Ga", "N", "Ga", "N", "Ga", "N", "Ga", "N", "Ga", "N", "Ga", "N", "Ga", "N", "Ga", "N", "Ga", "N", "Ga", "N", "Ga", "N", "Ga", "N", "Ga", "N", "Ga", "N", "Ga", "N", "Ga", "N", "Ga", "N", "Ga", "N", "Ga", "N", "Ga", "N", "Ga", "N", "In", "N", "Ga", "N", "Ga", "N", "In", "N", "Ga", "N", "Ga", "N", "Ga", "N", "Ga", "N", "Ga", "N", "Ga", "N", "Ga", "N", "Ga", "N", "Ga", "N", "Ga", "N", "Ga", "N", "Ga", "N", "In", "N", "Ga", "N", "Ga", "N", "In", "N", "Ga", "N", "Ga", "N", "Ga", "N", "Ga", "N", "Ga", "N", "Ga", "N", "Ga", "N", "Ga", "N", "Ga", "N", "Ga", "N", "Ga", "N", "Ga", "N"], "positions_A": [[1.288, -0.0, 1.865], [3.237, 0.0, 1.882], [3.872, 1.566, 0.935], [0.638, 1.575, 0.941], [1.284, 4.773, 4.593], [3.237, 4.769, 4.6], [3.88, 6.364, 3.699], [0.641, -0.0, 3.688], [1.288, 3.182, 7.324], [3.239, 3.182, 7.339], [3.879, 4.774, 6.433], [0.647, 4.778, 6.425], [1.287, 1.618, 10.083], [3.243, 1.608, 10.102], [3.882, 3.182, 9.168], [0.645, 3.182, 9.14], [1.284, 3.182, 1.83], [3.24, 3.182, 1.828], [3.872, 4.798, 0.935], [0.638, 4.789, 0.941], [1.284, 1.591, 4.593], [3.237, 1.595, 4.6], [3.875, 3.182, 3.671], [0.648, 3.182, 3.669], [1.285, -0.0, 7.351], [3.24, 0.0, 7.357], [3.879, 1.59, 6.433], [0.647, 1.586, 6.425], [1.287, 4.746, 10.083], [3.243, 4.756, 10.102], [3.874, 6.364, 9.199], [0.656, -0.0, 9.196], [6.463, -0.0, 1.822], [8.411, 0.0, 1.831], [9.056, 1.584, 0.907], [5.829, 1.588, 0.881], [6.469, 4.771, 4.588], [8.42, 4.771, 4.59], [9.054, 6.364, 3.671], [5.831, -0.0, 3.667], [6.47, 3.182, 7.35], [8.419, 3.182, 7.35], [9.058, 4.774, 6.431], [5.831, 4.775, 6.43], [6.472, 1.595, 10.121], [8.417, 1.595, 10.119], [9.06, 3.182, 9.187], [5.833, 3.182, 9.191], [6.463, 3.182, 1.811], [8.415, 3.182, 1.817], [9.056, 4.78, 0.907], [5.829, 4.776, 0.881], [6.469, 1.593, 4.588], [8.42, 1.593, 4.59], [9.057, 3.182, 3.662], [5.829, 3.182, 3.658], [6.469, -0.0, 7.359], [8.423, 0.0, 7.361], [9.058, 1.59, 6.431], [5.831, 1.589, 6.43], [6.472, 4.769, 10.121], [8.417, 4.769, 10.119], [9.062, 6.364, 9.204], [5.828, -0.0, 9.203], [1.25, 6.364, 12.879], [3.351, 6.364, 12.747], [3.919, 1.624, 11.928], [0.597, 1.713, 11.88], [1.251, 4.764, 15.749], [3.189, 4.688, 15.795], [3.913, -0.0, 14.765], [0.614, -0.0, 14.883], [1.29, 3.182, 12.902], [3.256, 3.182, 12.924], [3.919, 4.74, 11.928], [0.597, 4.651, 11.88], [1.251, 1.6, 15.749], [3.189, 1.676, 15.795], [3.861, 3.182, 14.8], [0.652, 3.182, 14.763], [6.519, -0.0, 12.898], [8.477, -0.0, 12.912], [9.034, 1.622, 11.965], [5.869, 1.6, 11.976], [6.508, 4.755, 15.733], [8.44, 4.756, 15.739], [9.031, 6.364, 14.805], [6.022, 6.364, 14.776], [6.468, 3.182, 12.939], [8.406, 3.182, 12.948], [9.034, 4.742, 11.965], [5.869, 4.764, 11.976], [6.508, 1.609, 15.733], [8.44, 1.608, 15.739], [9.069, 3.182, 14.783], [5.822, 3.182, 14.79], [1.255, 3.182, 18.584], [3.356, 3.182, 18.462], [3.911, 4.778, 17.587], [0.591, 4.871, 17.552], [1.248, 1.553, 21.414], [3.182, 1.482, 21.447], [3.92, 3.182, 20.47], [0.608, 3.182, 20.594], [1.29, 0.0, 18.536], [3.257, 6.364, 18.552], [3.911, 1.586, 17.587], [0.591, 1.493, 17.552], [1.248, 4.811, 21.414], [3.182, 4.882, 21.447], [3.862, 0.0, 20.427], [0.645, -0.0, 20.392], [6.512, 3.182, 18.524], [8.469, 3.182, 18.55], [9.033, 4.794, 17.596], [5.864, 4.777, 17.582], [6.508, 1.566, 21.354], [8.445, 1.567, 21.365], [9.025, 3.182, 20.445], [6.028, 3.182, 20.406], [6.461, 0.0, 18.546], [8.398, 0.0, 18.558], [9.033, 1.57, 17.596], [5.864, 1.587, 17.582], [6.508, 4.798, 21.354], [8.445, 4.797, 21.365], [9.064, 6.364, 20.395], [5.823, -0.0, 20.4]]}, "run_times": ["r²SCAN+rVV10 relaxation of a strained layer in VASP, 2 runs (4 to 32 atoms): 87 to 1,555 s each on 16 vCPUs (AMD EPYC, Intel Xeon).", "r²SCAN and HSE06 levels of a strained layer in VASP, 2 runs (4 to 32 atoms): 257 to 5,920 s each on 16 vCPUs (AMD EPYC).", "r²SCAN levels of a strained layer, without and with spin–orbit coupling, in VASP, 2 runs (4 to 32 atoms): 47 to 1,589 s each on 16 vCPUs (AMD EPYC, Intel Xeon).", "r²SCAN relaxation of the superlattice in VASP (128 atoms): 1,541 s on 60 vCPUs (Intel Xeon).", "r²SCAN levels of a strained layer, without spin–orbit coupling, with a tighter solver, in VASP (32 atoms): 150 s on 16 vCPUs (Intel Xeon).", "r²SCAN levels of a strained layer, with spin–orbit coupling, with a tighter solver, in VASP (32 atoms): 1,131 s on 16 vCPUs (AMD EPYC)."]}